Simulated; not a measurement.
{"formula": "MgZnGe2O6", "space_group": "C2/c", "property": "dielectric response", "method": {"name": "r²SCAN perturbation theory, at 0 K", "program": "dft", "known_error": "In our tests against measurements, in r²SCAN, electronic permittivities of main-group and closed-shell compounds were typically 4% too high (65 crystals), and static ones under 20 were 4% off (85, mostly measured at room temperature)."}, "notes": ["The indices and the reflectance, at normal incidence, hold well below the gap and above the vibrations, and the polarisability is by Clausius and Mossotti's relation. A single permittivity is a mean over directions, and the single index and the reflectance follow from the mean electronic permittivity. The principal indices are listed lowest first, and the birefringence is their spread.", "Tensors have x along a and y in the plane of a and b, and a Born tensor is that of the atom at its site's listed position, with a row for each direction of the field. An element's sites are numbered in the structure's order.", "The listed frequencies are harmonic, at Γ and transverse, with each degenerate set given once. Stability away from Γ wasn't calculated.", "The remaining notes are on the crystal's structure and ground state.", "The gap in r²SCAN is typically 20 to 30% too narrow, by our tests."], "structure": {"cell": {"a": 9.701, "b": 9.017, "c": 5.175, "beta": 102.51}, "sites": [["Mg", "4e", 0, 0.0931, 0.25], ["Zn", "4e", 0, 0.7343, 0.25], ["Ge", "8f", 0.1998, 0.4067, 0.2802], ["O", "8f", 0.1164, 0.0873, 0.6323], ["O", "8f", 0.1168, 0.2551, 0.1152], ["O", "8f", 0.1401, 0.4327, 0.5823]], "relaxed_in": "r²SCAN", "starting_structure": "a calculated one from the Alexandria database"}, "values": {"static_permittivity": 9.47, "electronic_permittivity": 3.43, "ionic_permittivity": 6.04, "refractive_index": 1.85, "principal_refractive_indices": [1.83, 1.845, 1.883], "birefringence": 0.053, "reflectance_below_the_gap": 0.089, "electronic_polarisability_Å3_per_formula_unit": 11.8, "static_permittivity_tensor": [[11.2, 0, -1.04], [0, 9.16, 0], [-1.04, 0, 8.09]], "electronic_permittivity_tensor": [[3.42, 0, 0.04], [0, 3.35, 0], [0.04, 0, 3.53]], "born_charges_e": [{"site": "Mg", "mean": 2.23, "tensor": [[2.21, 0, 0.1], [0, 2.38, 0], [0.11, 0, 2.09]]}, {"site": "Zn", "mean": 2.42, "tensor": [[2.54, 0, -0.04], [0, 2.27, 0], [0.04, 0, 2.45]]}, {"site": "Ge", "mean": 3.26, "tensor": [[3.14, 0.24, 0.03], [-0.32, 3.06, 0.02], [-0.02, -0.1, 3.57]]}, {"site": "O1", "mean": -1.92, "tensor": [[-2.38, 0.06, -0.2], [0.27, -1.73, 0.02], [-0.2, -0.02, -1.65]]}, {"site": "O2", "mean": -1.75, "tensor": [[-1.56, -0.31, -0.24], [-0.28, -1.84, -0.27], [-0.24, -0.18, -1.85]]}, {"site": "O3", "mean": -1.91, "tensor": [[-1.58, -0.12, 0.39], [-0.1, -1.82, -0.51], [0.38, -0.53, -2.34]]}], "infrared_active_frequencies_cm-1": [126, 153, 177, 191, 204, 231, 252, 256, 274, 283, 317, 324, 348, 372, 400, 419, 421, 449, 473, 535, 582, 714, 725, 745, 797, 832, 842], "permittivity_that_each_adds": [0.93, 0.7, 0.01, 0.01, 0.6, 0.08, 0.02, 0.41, 0.0, 0.26, 0.01, 0.0, 0.15, 0.77, 0.51, 0.22, 0.27, 0.15, 0.01, 0.25, 0.03, 0.18, 0.11, 0.28, 0.01, 0.03, 0.04], "other_optical_frequencies_cm-1": [97, 107, 126, 128, 166, 181, 184, 217, 242, 276, 278, 304, 316, 335, 344, 373, 377, 395, 421, 441, 456, 479, 556, 574, 713, 724, 786, 793, 826, 835], "highest_polar_longitudinal_frequency_cm-1": 879}, "ground_state": {"method": "r²SCAN", "program": "dft", "energy_above_hull_meV_per_atom": 20, "magnetic_order": "none"}, "notes_on_the_results": {"notes": ["Of the 6.04 that the ions add to the mean permittivity, 0.93 comes from the vibration at 126 cm⁻¹ (kinetic energy 73% Zn and 12% Ge), 0.77 from that at 372 cm⁻¹ (74% O, 15% Mg and 12% Ge) and 0.70 from that at 153 cm⁻¹ (75% Zn and 15% Ge). The polar vibrations' mean frequency, weighted by what each adds and taken over inverse squares, is 215 cm⁻¹.", "The lowest optical vibration's kinetic energy is 65% Zn and 28% Ge, and the highest one's 84% O and 16% Ge.", "The structure's symmetry forbids piezoelectricity."]}, "run_times": {"this_property": ["r²SCAN DFPT Γ-point phonons, permittivity and Born charges with their ground state (20 atoms, 48 k-points, further k-points of its own for the field's response): 42 s on 16 vCPUs (AMD EPYC)."]}}